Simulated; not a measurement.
{"formula": "Ca2LaRuO6", "space_group": "P-1", "property": "effective masses", "method": {"name": "r²SCAN without spin–orbit coupling or phonons, as the bare bands' conductivity masses, averaged over each edge's carriers at 300 K", "program": "The DFT code and BoltzTraP2 26.3.1", "known_error": "We have no test on magnets or on bands as narrow as its holes', whose masses depend strongly on the functional, and whose real carriers often hop as small polarons."}, "notes": ["A carrier's mass is the harmonic mean over directions.", "The distance to the next band is the least at one k-point, among the states within 0.1 eV of the edge.", "The moments are held in their order, which a real crystal may have lost at 300 K. Another order, even of nearly the same energy, can halve or double a heavy mass.", "Values are capped at 50 mₑ. A heavier mass is only rough, and the interpolation's noise can make it far too light.", "The remaining notes are on the crystal's structure and ground state.", "r²SCAN can choose the wrong magnetic order, or give one to a crystal that really has none."], "caution": "Some of these results are doubtful; see the notes after them.", "structure": {"cell": {"a": 5.601, "b": 5.851, "c": 8.095, "alpha": 89.43, "beta": 89.76, "gamma": 89.95}, "sites": [["Ca", "1a", 0, 0, 0], ["Ca", "1h", 0.5, 0.5, 0.5], ["Ca", "2i", 0.0166, 0.553, 0.2445], ["La", "2i", 0.4868, 0.0577, 0.2521], ["Ru", "1b", 0, 0, 0.5], ["Ru", "1e", 0.5, 0.5, 0], ["O", "2i", 0.0992, 0.0545, 0.7285], ["O", "2i", 0.176, 0.2754, 0.43], ["O", "2i", 0.2221, 0.3158, 0.058], ["O", "2i", 0.2912, 0.8243, 0.4598], ["O", "2i", 0.3269, 0.7815, 0.0579], ["O", "2i", 0.3863, 0.5389, 0.772]], "relaxed_in": "r²SCAN", "starting_structure": "a calculated one from the Alexandria database"}, "values": {"electron_mass_mₑ": 2.0, "electron_masses_by_direction_mₑ": {"at 10° from [11−1]": 1.1, "at 10° from [111]": 1.5, "at 2° from [1−10]": "over 50"}, "electron_density_of_states_mass_mₑ": 2.9, "effective_density_of_conduction_states_at_300_K_per_cm3": 1.2e+20, "distance_to_the_next_conduction_band_of_its_spin_eV": 0.06, "hole_mass_mₑ": 4.8, "hole_masses_by_direction_mₑ": {"at 2° from [11−1]": 2.9, "at 4° from [111]": 4.6, "at 8° from [1−10]": 17}, "hole_density_of_states_mass_mₑ": 4.5, "effective_density_of_valence_states_at_300_K_per_cm3": 2.4e+20, "distance_to_the_next_valence_band_of_its_spin_eV": 0.12}, "ground_state": {"method": "r²SCAN", "program": "dft", "energy_above_hull_meV_per_atom": 0, "magnetic_order": "antiferromagnetic"}, "notes_on_the_results": {"notes": ["Electrons: 1.14 mₑ at 10° from [11−1], 1.54 at 10° from [111] and 92 at 2° from [1−10], with a harmonic mean of 1.95. Their density-of-states mass, with all bands and valleys, is 2.90 mₑ. At the edge's own wavevector, the next band of its spin lies 0.12 eV higher. Among the states within 0.1 eV of the edge, that vertical distance falls to about 0.06 eV.", "The gap of these bands, 1.33 eV, is well under HSE06's, 2.62, so their edges may be other states than the real ones, or have other shapes.", "The magnetic cell is twice as large as the crystal's primitive cell. That folds the bands, so the next band can be the same one, brought from another wavevector.", "The remaining notes are on the crystal's structure and ground state.", "Without a U, the gap in r²SCAN of a compound with moments on an open d shell can be several times too narrow.", "The ground state leaves out spin–orbit coupling, which is strong on Ru, and can change or remove the moments, and with them the order and any gap."]}, "run_times": {"this_property": ["r²SCAN single point with band energies, 8 runs (40 atoms, 90 k-points, spin-polarised): from 90 s (bands at 20 k-points) to 4.2 min (bands at 269 k-points) on 16 vCPUs (AMD EPYC), summing to 23 min.", "BoltzTraP2, band interpolation and Boltzmann transport (40 atoms, 24 bands, 599 irreducible k-points): 30 s on 4 vCPUs (Intel Xeon).", "Together these used 6.0 vCPU-hours."]}}